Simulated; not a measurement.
{"material": "amorphous Si₀.₈Be₀.₂O₁.₈ on GaN", "family": "amorphous insulators on GaN and silicon carbide", "design": {"channel": "GaN", "host": "Si", "guest": "Be", "share": 0.2, "nitrogen": 0}, "what": "one periodic stack of amorphous Si₀.₈Be₀.₂O₁.₈ and GaN(0001), with two interfaces", "formula": "Be9Ga120H18N120O90Si36", "method": "Quenched from the melt with the learned potential PET-MAD, and partly relaxed in r²SCAN with the channel's inner planes held. The barriers use this stack's line-up, HSE06 edges for the channel, and dielectric-dependent PBE0 edges for the vibrating glass. The channel is two mirrored halves, whose backs are capped with hydrogen and face each other across a gap.", "check_against_measurements": {"summary": "Barriers for holes were compared with 18 photoemission values from three groups, mostly of simple oxides on GaN. A change of insulator within one group's values was 0.63 eV off, against 1.03 eV for predicting no change, but among the metal oxides alone it was hardly better than predicting no change. Barriers for electrons failed the same check (1.6 eV off, no better than no change), and oxynitrides, the interface's own dipole and the other properties are unchecked.", "properties": {"barrier for holes": {"bar": "missed, with an error in a change of 0.63 eV, where 0.5 was allowed and predicting no change gives 1.03", "least_change_taken_as_resolved": "0.65 eV"}}, "failed": {"barrier for electrons": "an error in a change of 1.63 eV, against a bar of 0.50 and 1.60 for predicting no change"}}, "known_limit": "Against 12 measured cases on GaN and SiC, ten of this method's conduction edges were within about 0.8 eV, as often high as low. MgO's was about 3 eV too low, and that of an oxide of Al and Ti 1.5 eV too high. So a change in the barrier for electrons between insulators was no better than predicting none.", "caveats": ["By our own rule, a cell is partly crystallised if its cations' strongest Bragg peak is over half a perfect crystal's. Glassy ones have 0.15 to 0.4 of it, and some lie between.", "The hybrid's gaps of these glasses can miss those of real films by about 2 eV either way. Silica's is 9.9 eV against a measured 8.9 (Afanas'ev and Stesmans, 2000), and MgO's barriers on GaN are 2.3 eV for holes and 0.1 for electrons, against a measured 1.2 and 2.8 (Supardan and colleagues, 2019)."], "against_photoemission": "This very pair wasn't compared. In the check's SiO₂ on GaN, the barrier for holes is within 0.1 eV of the median of 2 series of measurements (whose values span 1.2 eV). This design may miss by another amount.", "quench_ps": 13.8, "partly_crystallised": false, "strongest_bragg_peak_of_the_cations": 0.156, "barriers_ev": {"electrons": 4.051, "holes": 2.089}, "r2scan_gap_at_one_k_point_ev": 1.331, "largest_force_left_ev_angstrom": 0.039, "structure_from_learned_potential": {"lattice_angstrom": [[9.567, 5.524, 0.0], [-9.567, 5.524, 0.0], [0.0, 0.0, 46.933]], "sites_fractional": [["Ga", 0.0045, 0.5093, 0.5957], ["Ga", 0.1672, 0.8376, 0.5998], ["Ga", 0.9975, 0.0088, 0.6013], ["Ga", 0.1712, 0.3437, 0.5979], ["Ga", 0.3381, 0.6745, 0.5935], ["Ga", 0.3374, 0.1735, 0.5967], ["Ga", 0.5016, 0.5077, 0.5952], ["Ga", 0.6682, 0.8397, 0.5953], ["Ga", 0.5002, 0.0068, 0.5941], ["Ga", 0.6699, 0.3417, 0.5987], ["Ga", 0.8356, 0.6783, 0.5991], ["Ga", 0.8358, 0.1771, 0.5975], ["N", 0.1704, 0.6745, 0.5839], ["N", 0.329, 0.0013, 0.5837], ["N", 0.1668, 0.1728, 0.586], ["N", 0.3356, 0.5062, 0.5822], ["N", 0.5029, 0.8387, 0.5814], ["N", 0.5061, 0.3435, 0.5836], ["N", 0.6694, 0.6733, 0.5831], ["N", 0.8343, 0.0087, 0.5846], ["N", 0.6685, 0.1755, 0.5836], ["N", 0.838, 0.5124, 0.5844], ["N", 0.0036, 0.8445, 0.5861], ["N", 0.0056, 0.3426, 0.5835], ["Ga", 0.1667, 0.668, 0.542], ["Ga", 0.3316, 0.9993, 0.5423], ["Ga", 0.166, 0.1668, 0.5434], ["Ga", 0.3334, 0.4999, 0.5413], ["Ga", 0.5009, 0.8338, 0.5408], ["Ga", 0.5015, 0.3346, 0.5422], ["Ga", 0.6675, 0.6673, 0.542], ["Ga", 0.8343, 0.0015, 0.5427], ["Ga", 0.6676, 0.1685, 0.5423], ["Ga", 0.8333, 0.5018, 0.5428], ["Ga", 0.0005, 0.8352, 0.5437], ["Ga", 0.0011, 0.3344, 0.5422], ["N", 0.0, 0.5, 0.5289], ["N", 0.1667, 0.8333, 0.5289], ["N", 0.0, 0.0, 0.5289], ["N", 0.1667, 0.3333, 0.5289], ["N", 0.3333, 0.6667, 0.5289], ["N", 0.3333, 0.1667, 0.5289], ["N", 0.5, 0.5, 0.5289], ["N", 0.6667, 0.8333, 0.5289], ["N", 0.5, 0.0, 0.5289], ["N", 0.6667, 0.3333, 0.5289], ["N", 0.8333, 0.6667, 0.5289], ["N", 0.8333, 0.1667, 0.5289], ["Ga", 0.0, 0.5, 0.4871], ["Ga", 0.1667, 0.8333, 0.4871], ["Ga", 0.0, 0.0, 0.4871], ["Ga", 0.1667, 0.3333, 0.4871], ["Ga", 0.3333, 0.6667, 0.4871], ["Ga", 0.3333, 0.1667, 0.4871], ["Ga", 0.5, 0.5, 0.4871], ["Ga", 0.6667, 0.8333, 0.4871], ["Ga", 0.5, 0.0, 0.4871], ["Ga", 0.6667, 0.3333, 0.4871], ["Ga", 0.8333, 0.6667, 0.4871], ["Ga", 0.8333, 0.1667, 0.4871], ["N", 0.1667, 0.6667, 0.4735], ["N", 0.3333, 1.0, 0.4735], ["N", 0.1667, 0.1667, 0.4735], ["N", 0.3333, 0.5, 0.4735], ["N", 0.5, 0.8333, 0.4735], ["N", 0.5, 0.3333, 0.4735], ["N", 0.6667, 0.6667, 0.4735], ["N", 0.8333, 1.0, 0.4735], ["N", 0.6667, 0.1667, 0.4735], ["N", 0.8333, 0.5, 0.4735], ["N", 0.0, 0.8333, 0.4735], ["N", 1.0, 0.3333, 0.4735], ["Ga", 0.1667, 0.6667, 0.4318], ["Ga", 0.3333, 1.0, 0.4318], ["Ga", 0.1667, 0.1667, 0.4318], ["Ga", 0.3333, 0.5, 0.4318], ["Ga", 0.5, 0.8333, 0.4318], ["Ga", 0.5, 0.3333, 0.4318], ["Ga", 0.6667, 0.6667, 0.4318], ["Ga", 0.8333, 1.0, 0.4318], ["Ga", 0.6667, 0.1667, 0.4318], ["Ga", 0.8333, 0.5, 0.4318], ["Ga", 0.0, 0.8333, 0.4318], ["Ga", 1.0, 0.3333, 0.4318], ["N", 0.0, 0.5, 0.4182], ["N", 0.1667, 0.8333, 0.4182], ["N", 0.0, 0.0, 0.4182], ["N", 0.1667, 0.3333, 0.4182], ["N", 0.3333, 0.6667, 0.4182], ["N", 0.3333, 0.1667, 0.4182], ["N", 0.5, 0.5, 0.4182], ["N", 0.6667, 0.8333, 0.4182], ["N", 0.5, 0.0, 0.4182], ["N", 0.6667, 0.3333, 0.4182], ["N", 0.8333, 0.6667, 0.4182], ["N", 0.8333, 0.1667, 0.4182], ["Ga", 0.0, 0.5, 0.3765], ["Ga", 0.1667, 0.8333, 0.3765], ["Ga", 0.0, 0.0, 0.3765], ["Ga", 0.1667, 0.3333, 0.3765], ["Ga", 0.3333, 0.6667, 0.3765], ["Ga", 0.3333, 0.1667, 0.3765], ["Ga", 0.5, 0.5, 0.3765], ["Ga", 0.6667, 0.8333, 0.3765], ["Ga", 0.5, 0.0, 0.3765], ["Ga", 0.6667, 0.3333, 0.3765], ["Ga", 0.8333, 0.6667, 0.3765], ["Ga", 0.8333, 0.1667, 0.3765], ["N", 0.1667, 0.6667, 0.3628], ["N", 0.3333, 1.0, 0.3628], ["N", 0.1667, 0.1667, 0.3628], ["N", 0.3333, 0.5, 0.3628], ["N", 0.5, 0.8333, 0.3628], ["N", 0.5, 0.3333, 0.3628], ["N", 0.6667, 0.6667, 0.3628], ["N", 0.8333, 1.0, 0.3628], ["N", 0.6667, 0.1667, 0.3628], ["N", 0.8333, 0.5, 0.3628], ["N", 0.0, 0.8333, 0.3628], ["N", 1.0, 0.3333, 0.3628], ["H", 0.3333, 1.0, 0.3411], ["H", 0.1667, 0.1667, 0.3411], ["H", 0.3333, 0.5, 0.3411], ["H", 0.5, 0.8333, 0.3411], ["H", 0.6667, 0.6667, 0.3411], ["H", 0.6667, 0.1667, 0.3411], ["H", 0.8333, 0.5, 0.3411], ["H", 0.0, 0.8333, 0.3411], ["H", 1.0, 0.3333, 0.3411], ["Ga", 0.9934, 0.4866, 0.9978], ["Ga", 0.1652, 0.8203, 0.003], ["Ga", 0.0041, 0.9946, 0.9999], ["Ga", 0.1809, 0.3314, 0.9967], ["Ga", 0.3378, 0.6699, 0.9992], ["Ga", 0.3393, 0.159, 0.9986], ["Ga", 0.5114, 0.4913, 0.9996], ["Ga", 0.6702, 0.8312, 0.0012], ["Ga", 0.5088, 0.001, 0.0026], ["Ga", 0.6607, 0.345, 0.9993], ["Ga", 0.8329, 0.6612, 0.0023], ["Ga", 0.8395, 0.1648, 0.0], ["N", 0.1626, 0.6519, 0.0136], ["N", 0.3333, 0.9894, 0.0133], ["N", 0.1726, 0.162, 0.0121], ["N", 0.3445, 0.5033, 0.011], ["N", 0.5035, 0.8326, 0.0148], ["N", 0.4911, 0.3221, 0.0163], ["N", 0.6683, 0.6654, 0.0142], ["N", 0.8392, 0.997, 0.0144], ["N", 0.6733, 0.1763, 0.0127], ["N", 0.8357, 0.4965, 0.0142], ["N", 0.002, 0.8274, 0.015], ["N", 0.0107, 0.3294, 0.0118], ["Ga", 0.1656, 0.6635, 0.0552], ["Ga", 0.3334, 0.9996, 0.0554], ["Ga", 0.168, 0.1666, 0.0543], ["Ga", 0.335, 0.5003, 0.054], ["Ga", 0.5002, 0.8327, 0.0558], ["Ga", 0.499, 0.3319, 0.0563], ["Ga", 0.6664, 0.6665, 0.0556], ["Ga", 0.8344, 0.9996, 0.0554], ["Ga", 0.6685, 0.1695, 0.0548], ["Ga", 0.8339, 0.499, 0.0554], ["Ga", 0.9999, 0.833, 0.056], ["Ga", 0.0023, 0.3332, 0.0542], ["N", 0.0, 0.5, 0.069], ["N", 0.1667, 0.8333, 0.069], ["N", 0.0, 0.0, 0.069], ["N", 0.1667, 0.3333, 0.069], ["N", 0.3333, 0.6667, 0.069], ["N", 0.3333, 0.1667, 0.069], ["N", 0.5, 0.5, 0.069], ["N", 0.6667, 0.8333, 0.069], ["N", 0.5, 0.0, 0.069], ["N", 0.6667, 0.3333, 0.069], ["N", 0.8333, 0.6667, 0.069], ["N", 0.8333, 0.1667, 0.069], ["Ga", 0.0, 0.5, 0.1107], ["Ga", 0.1667, 0.8333, 0.1107], ["Ga", 0.0, 0.0, 0.1107], ["Ga", 0.1667, 0.3333, 0.1107], ["Ga", 0.3333, 0.6667, 0.1107], ["Ga", 0.3333, 0.1667, 0.1107], ["Ga", 0.5, 0.5, 0.1107], ["Ga", 0.6667, 0.8333, 0.1107], ["Ga", 0.5, 0.0, 0.1107], ["Ga", 0.6667, 0.3333, 0.1107], ["Ga", 0.8333, 0.6667, 0.1107], ["Ga", 0.8333, 0.1667, 0.1107], ["N", 0.1667, 0.6667, 0.1243], ["N", 0.3333, 1.0, 0.1243], ["N", 0.1667, 0.1667, 0.1243], ["N", 0.3333, 0.5, 0.1243], ["N", 0.5, 0.8333, 0.1243], ["N", 0.5, 0.3333, 0.1243], ["N", 0.6667, 0.6667, 0.1243], ["N", 0.8333, 1.0, 0.1243], ["N", 0.6667, 0.1667, 0.1243], ["N", 0.8333, 0.5, 0.1243], ["N", 0.0, 0.8333, 0.1243], ["N", 1.0, 0.3333, 0.1243], ["Ga", 0.1667, 0.6667, 0.166], ["Ga", 0.3333, 1.0, 0.166], ["Ga", 0.1667, 0.1667, 0.166], ["Ga", 0.3333, 0.5, 0.166], ["Ga", 0.5, 0.8333, 0.166], ["Ga", 0.5, 0.3333, 0.166], ["Ga", 0.6667, 0.6667, 0.166], ["Ga", 0.8333, 1.0, 0.166], ["Ga", 0.6667, 0.1667, 0.166], ["Ga", 0.8333, 0.5, 0.166], ["Ga", 0.0, 0.8333, 0.166], ["Ga", 1.0, 0.3333, 0.166], ["N", 0.0, 0.5, 0.1797], ["N", 0.1667, 0.8333, 0.1797], ["N", 0.0, 0.0, 0.1797], ["N", 0.1667, 0.3333, 0.1797], ["N", 0.3333, 0.6667, 0.1797], ["N", 0.3333, 0.1667, 0.1797], ["N", 0.5, 0.5, 0.1797], ["N", 0.6667, 0.8333, 0.1797], ["N", 0.5, 0.0, 0.1797], ["N", 0.6667, 0.3333, 0.1797], ["N", 0.8333, 0.6667, 0.1797], ["N", 0.8333, 0.1667, 0.1797], ["Ga", 0.0, 0.5, 0.2214], ["Ga", 0.1667, 0.8333, 0.2214], ["Ga", 0.0, 0.0, 0.2214], ["Ga", 0.1667, 0.3333, 0.2214], ["Ga", 0.3333, 0.6667, 0.2214], ["Ga", 0.3333, 0.1667, 0.2214], ["Ga", 0.5, 0.5, 0.2214], ["Ga", 0.6667, 0.8333, 0.2214], ["Ga", 0.5, 0.0, 0.2214], ["Ga", 0.6667, 0.3333, 0.2214], ["Ga", 0.8333, 0.6667, 0.2214], ["Ga", 0.8333, 0.1667, 0.2214], ["N", 0.1667, 0.6667, 0.235], ["N", 0.3333, 1.0, 0.235], ["N", 0.1667, 0.1667, 0.235], ["N", 0.3333, 0.5, 0.235], ["N", 0.5, 0.8333, 0.235], ["N", 0.5, 0.3333, 0.235], ["N", 0.6667, 0.6667, 0.235], ["N", 0.8333, 1.0, 0.235], ["N", 0.6667, 0.1667, 0.235], ["N", 0.8333, 0.5, 0.235], ["N", 0.0, 0.8333, 0.235], ["N", 1.0, 0.3333, 0.235], ["H", 0.3333, 1.0, 0.2567], ["H", 0.1667, 0.1667, 0.2567], ["H", 0.3333, 0.5, 0.2567], ["H", 0.5, 0.8333, 0.2567], ["H", 0.6667, 0.6667, 0.2567], ["H", 0.6667, 0.1667, 0.2567], ["H", 0.8333, 0.5, 0.2567], ["H", 0.0, 0.8333, 0.2567], ["H", 1.0, 0.3333, 0.2567], ["O", 0.0808, 0.7272, 0.8708], ["O", 0.9751, 0.3268, 0.7681], ["O", 0.5512, 0.6864, 0.7628], ["O", 0.6248, 0.0907, 0.7164], ["Si", 0.5554, 0.4118, 0.7945], ["O", 0.2795, 0.3009, 0.7222], ["Si", 0.8702, 0.4943, 0.7011], ["O", 0.1287, 0.7781, 0.9619], ["O", 0.5833, 0.7015, 0.8791], ["O", 0.0431, 0.1583, 0.6903], ["Be", 0.5535, 0.2297, 0.7621], ["O", 0.5274, 0.5061, 0.7229], ["O", 0.5439, 0.7414, 0.8202], ["O", 0.7249, 0.3689, 0.6362], ["Si", 0.4023, 0.3768, 0.8516], ["Si", 0.5947, 0.4958, 0.6933], ["Si", 0.428, 0.3548, 0.7378], ["O", 0.3211, 0.839, 0.7902], ["Si", 0.6876, 0.989, 0.9502], ["O", 0.1394, 0.7915, 0.6386], ["O", 0.9252, 0.4323, 0.9611], ["O", 0.2472, 0.3334, 0.9603], ["Be", 0.3095, 0.0864, 0.8458], ["O", 0.2267, 0.0216, 0.8198], ["O", 0.964, 0.5194, 0.9072], ["Si", 0.0422, 0.4739, 0.7507], ["O", 0.4278, 0.3808, 0.7717], ["Si", 0.5849, 0.6803, 0.7955], ["O", 0.124, 0.9856, 0.88], ["O", 0.5099, 0.8702, 0.6791], ["O", 0.5574, 0.9168, 0.7666], ["O", 0.6767, 0.1311, 0.8683], ["Si", 0.2587, 0.7765, 0.9407], ["O", 0.8818, 0.88, 0.6873], ["O", 0.9455, 0.6434, 0.6803], ["O", 0.3389, 0.9385, 0.9309], ["O", 0.0057, 0.1221, 0.8604], ["O", 0.0145, 0.8001, 0.918], ["O", 0.4787, 0.3548, 0.8246], ["O", 0.9684, 0.029, 0.639], ["O", 0.1734, 0.2311, 0.9066], ["Si", 0.5271, 0.5627, 0.8999], ["Si", 0.0823, 0.901, 0.8088], ["O", 0.4984, 0.2555, 0.7316], ["O", 0.4254, 0.0792, 0.8588], ["Si", 0.9558, 0.4005, 0.929], ["O", 0.6549, 0.8656, 0.7192], ["O", 0.495, 0.5499, 0.6347], ["O", 0.5543, 0.0167, 0.9625], ["O", 0.5024, 0.1508, 0.6795], ["Be", 0.5646, 0.7999, 0.8532], ["O", 0.5754, 0.1699, 0.9178], ["Si", 0.8953, 0.0141, 0.8363], ["O", 0.8041, 0.7091, 0.6363], ["O", 0.1021, 0.3503, 0.8164], ["O", 0.6598, 0.8423, 0.9623], ["O", 0.4794, 0.3756, 0.6734], ["Si", 0.4754, 0.9728, 0.7876], ["Si", 0.08, 0.6624, 0.6598], ["O", 0.6337, 0.8184, 0.6355], ["O", 0.4615, 0.0842, 0.7694], ["O", 0.185, 0.6573, 0.6834], ["O", 0.3283, 0.4691, 0.845], ["Si", 0.5285, 0.0231, 0.8512], ["Si", 0.1917, 0.4829, 0.8377], ["Be", 0.7044, 0.573, 0.9488], ["Si", 0.268, 0.605, 0.7053], ["Be", 0.8097, 0.8786, 0.7182], ["O", 0.8798, 0.3767, 0.6822], ["O", 0.0701, 0.7469, 0.8122], ["Be", 0.6494, 0.6783, 0.6457], ["O", 0.3709, 0.4983, 0.9144], ["O", 0.0719, 0.1574, 0.7733], ["O", 0.2136, 0.4014, 0.6354], ["O", 0.6456, 0.3523, 0.7812], ["O", 0.5078, 0.4399, 0.8776], ["Be", 0.8391, 0.7338, 0.67], ["O", 0.8622, 0.769, 0.8739], ["O", 0.3315, 0.7217, 0.9622], ["O", 0.6257, 0.4625, 0.9723], ["O", 0.0679, 0.9105, 0.7748], ["O", 0.4963, 0.9676, 0.6312], ["Be", 0.743, 0.7933, 0.8723], ["Si", 0.2279, 0.369, 0.9278], ["Si", 0.0148, 0.8178, 0.8841], ["O", 0.3847, 0.7226, 0.7264], ["O", 0.2283, 0.62, 0.8199], ["O", 0.8542, 0.6858, 0.9622], ["Si", 0.0071, 0.2363, 0.7922], ["O", 0.6714, 0.6475, 0.6783], ["Si", 0.4114, 0.2084, 0.6657], ["O", 0.8684, 0.2341, 0.6346], ["O", 0.3633, 0.6857, 0.6359], ["O", 0.1277, 0.0389, 0.7282], ["O", 0.0331, 0.9626, 0.9625], ["Si", 0.469, 0.0803, 0.9428], ["O", 0.7494, 0.9098, 0.852], ["O", 0.6447, 0.5936, 0.9226], ["O", 0.7141, 0.4602, 0.7022], ["O", 0.883, 0.1105, 0.811], ["O", 0.9534, 0.9174, 0.8222], ["O", 0.2796, 0.2147, 0.8582], ["O", 0.1119, 0.6053, 0.7715], ["Si", 0.1774, 0.1593, 0.7048], ["O", 0.9296, 0.4963, 0.732], ["Si", 0.8549, 0.358, 0.6483], ["O", 0.8429, 0.2609, 0.9129], ["Si", 0.6454, 0.985, 0.6976], ["O", 0.6737, 0.9959, 0.9161], ["Si", 0.0328, 0.0107, 0.7566], ["O", 0.1256, 0.5053, 0.867], ["O", 0.8267, 0.1215, 0.9623], ["O", 0.4793, 0.8669, 0.8608], ["Si", 0.5297, 0.7987, 0.7444], ["Si", 0.3481, 0.5308, 0.6486], ["O", 0.2235, 0.6915, 0.9114], ["O", 0.5611, 0.0336, 0.8167], ["O", 0.3978, 0.1878, 0.6321], ["O", 0.6507, 0.5831, 0.7987], ["Be", 0.538, 0.1622, 0.7102], ["Si", 0.1371, 0.1378, 0.8785], ["O", 0.1546, 0.4859, 0.7261], ["Si", 0.6929, 0.1419, 0.9022], ["O", 0.7825, 0.0425, 0.6776], ["Si", 0.0032, 0.8148, 0.9509], ["O", 0.3433, 0.5489, 0.6827], ["O", 0.4253, 0.1646, 0.9639], ["Si", 0.9234, 0.0322, 0.6712], ["O", 0.0037, 0.5167, 0.638], ["O", 0.2547, 0.1317, 0.6789], ["Si", 0.1796, 0.7042, 0.7993], ["O", 0.1055, 0.4078, 0.928], ["Si", 0.1012, 0.6106, 0.8878], ["Si", 0.5046, 0.8442, 0.6458], ["O", 0.8733, 0.9274, 0.7462]]}, "structure_after_r2scan": {"lattice_angstrom": [[9.567, 5.524, 0.0], [-9.567, 5.524, 0.0], [0.0, 0.0, 46.933]], "sites_fractional": [["Ga", 0.0024, 0.5072, 0.5963], ["Ga", 0.1647, 0.8352, 0.6004], ["Ga", 0.9955, 0.0072, 0.6018], ["Ga", 0.1689, 0.3417, 0.598], ["Ga", 0.3362, 0.6726, 0.594], ["Ga", 0.3352, 0.1712, 0.597], ["Ga", 0.4993, 0.5057, 0.5955], ["Ga", 0.6662, 0.8382, 0.5959], ["Ga", 0.4986, 0.0051, 0.5948], ["Ga", 0.6684, 0.34, 0.5987], ["Ga", 0.8331, 0.6762, 0.5997], ["Ga", 0.8338, 0.175, 0.5977], ["N", 0.1685, 0.6725, 0.5843], ["N", 0.3273, 0.9992, 0.584], ["N", 0.1648, 0.171, 0.5861], ["N", 0.3339, 0.5051, 0.5823], ["N", 0.5011, 0.8368, 0.5817], ["N", 0.5039, 0.3413, 0.5839], ["N", 0.6673, 0.6719, 0.5834], ["N", 0.8325, 0.0068, 0.5848], ["N", 0.6665, 0.1734, 0.5837], ["N", 0.8368, 0.5109, 0.5846], ["N", 0.0016, 0.8428, 0.5865], ["N", 0.0035, 0.3411, 0.5837], ["Ga", 0.1664, 0.6679, 0.5423], ["Ga", 0.3314, 0.999, 0.5426], ["Ga", 0.1655, 0.1666, 0.5436], ["Ga", 0.3332, 0.4999, 0.5415], ["Ga", 0.5008, 0.8338, 0.5411], ["Ga", 0.5013, 0.3344, 0.5424], ["Ga", 0.6673, 0.6673, 0.5422], ["Ga", 0.834, 0.0013, 0.5429], ["Ga", 0.6672, 0.1681, 0.5424], ["Ga", 0.8333, 0.5018, 0.5429], ["Ga", 0.0003, 0.8351, 0.544], ["Ga", 0.0009, 0.3344, 0.5424], ["N", 0.0, 0.5, 0.5289], ["N", 0.1667, 0.8333, 0.5289], ["N", 0.0, 0.0, 0.5289], ["N", 0.1667, 0.3333, 0.5289], ["N", 0.3333, 0.6667, 0.5289], ["N", 0.3333, 0.1667, 0.5289], ["N", 0.5, 0.5, 0.5289], ["N", 0.6667, 0.8333, 0.5289], ["N", 0.5, 0.0, 0.5289], ["N", 0.6667, 0.3333, 0.5289], ["N", 0.8333, 0.6667, 0.5289], ["N", 0.8333, 0.1667, 0.5289], ["Ga", 0.0, 0.5, 0.4871], ["Ga", 0.1667, 0.8333, 0.4871], ["Ga", 0.0, 0.0, 0.4871], ["Ga", 0.1667, 0.3333, 0.4871], ["Ga", 0.3333, 0.6667, 0.4871], ["Ga", 0.3333, 0.1667, 0.4871], ["Ga", 0.5, 0.5, 0.4871], ["Ga", 0.6667, 0.8333, 0.4871], ["Ga", 0.5, 0.0, 0.4871], ["Ga", 0.6667, 0.3333, 0.4871], ["Ga", 0.8333, 0.6667, 0.4871], ["Ga", 0.8333, 0.1667, 0.4871], ["N", 0.1667, 0.6667, 0.4735], ["N", 0.3333, 1.0, 0.4735], ["N", 0.1667, 0.1667, 0.4735], ["N", 0.3333, 0.5, 0.4735], ["N", 0.5, 0.8333, 0.4735], ["N", 0.5, 0.3333, 0.4735], ["N", 0.6667, 0.6667, 0.4735], ["N", 0.8333, 1.0, 0.4735], ["N", 0.6667, 0.1667, 0.4735], ["N", 0.8333, 0.5, 0.4735], ["N", 0.0, 0.8333, 0.4735], ["N", 1.0, 0.3333, 0.4735], ["Ga", 0.1667, 0.6667, 0.4318], ["Ga", 0.3333, 1.0, 0.4318], ["Ga", 0.1667, 0.1667, 0.4318], ["Ga", 0.3333, 0.5, 0.4318], ["Ga", 0.5, 0.8333, 0.4318], ["Ga", 0.5, 0.3333, 0.4318], ["Ga", 0.6667, 0.6667, 0.4318], ["Ga", 0.8333, 1.0, 0.4318], ["Ga", 0.6667, 0.1667, 0.4318], ["Ga", 0.8333, 0.5, 0.4318], ["Ga", 0.0, 0.8333, 0.4318], ["Ga", 1.0, 0.3333, 0.4318], ["N", 0.0, 0.5, 0.4182], ["N", 0.1667, 0.8333, 0.4182], ["N", 0.0, 0.0, 0.4182], ["N", 0.1667, 0.3333, 0.4182], ["N", 0.3333, 0.6667, 0.4182], ["N", 0.3333, 0.1667, 0.4182], ["N", 0.5, 0.5, 0.4182], ["N", 0.6667, 0.8333, 0.4182], ["N", 0.5, 0.0, 0.4182], ["N", 0.6667, 0.3333, 0.4182], ["N", 0.8333, 0.6667, 0.4182], ["N", 0.8333, 0.1667, 0.4182], ["Ga", 0.0, 0.5, 0.3765], ["Ga", 0.1667, 0.8333, 0.3765], ["Ga", 0.0, 0.0, 0.3765], ["Ga", 0.1667, 0.3333, 0.3765], ["Ga", 0.3333, 0.6667, 0.3765], ["Ga", 0.3333, 0.1667, 0.3765], ["Ga", 0.5, 0.5, 0.3765], ["Ga", 0.6667, 0.8333, 0.3765], ["Ga", 0.5, 0.0, 0.3765], ["Ga", 0.6667, 0.3333, 0.3765], ["Ga", 0.8333, 0.6667, 0.3765], ["Ga", 0.8333, 0.1667, 0.3765], ["N", 0.1667, 0.6667, 0.3628], ["N", 0.3333, 1.0, 0.3628], ["N", 0.1667, 0.1667, 0.3628], ["N", 0.3333, 0.5, 0.3628], ["N", 0.5, 0.8333, 0.3628], ["N", 0.5, 0.3333, 0.3628], ["N", 0.6667, 0.6667, 0.3628], ["N", 0.8333, 1.0, 0.3628], ["N", 0.6667, 0.1667, 0.3628], ["N", 0.8333, 0.5, 0.3628], ["N", 0.0, 0.8333, 0.3628], ["N", 1.0, 0.3333, 0.3628], ["H", 0.3333, 1.0, 0.3411], ["H", 0.1667, 0.1667, 0.3411], ["H", 0.3333, 0.5, 0.3411], ["H", 0.5, 0.8333, 0.3411], ["H", 0.6667, 0.6667, 0.3411], ["H", 0.6667, 0.1667, 0.3411], ["H", 0.8333, 0.5, 0.3411], ["H", 0.0, 0.8333, 0.3411], ["H", 1.0, 0.3333, 0.3411], ["Ga", 0.9879, 0.4835, 0.998], ["Ga", 0.1617, 0.818, 0.003], ["Ga", 0.0015, 0.9932, 0.0001], ["Ga", 0.1762, 0.3284, 0.9968], ["Ga", 0.334, 0.6678, 0.999], ["Ga", 0.3363, 0.1575, 0.999], ["Ga", 0.5083, 0.4887, 1.0], ["Ga", 0.6668, 0.8297, 0.0012], ["Ga", 0.505, 0.9993, 0.0026], ["Ga", 0.6591, 0.3433, 0.9991], ["Ga", 0.8294, 0.6599, 0.0025], ["Ga", 0.8354, 0.1627, 0.9996], ["N", 0.159, 0.6497, 0.0136], ["N", 0.3301, 0.9873, 0.0134], ["N", 0.1699, 0.1603, 0.0124], ["N", 0.3411, 0.5009, 0.0108], ["N", 0.5001, 0.831, 0.0147], ["N", 0.4894, 0.3198, 0.0165], ["N", 0.6652, 0.6639, 0.0144], ["N", 0.8365, 0.9955, 0.0143], ["N", 0.6701, 0.1743, 0.0126], ["N", 0.8326, 0.4957, 0.0144], ["N", 0.9994, 0.8259, 0.0151], ["N", 0.0067, 0.3271, 0.0118], ["Ga", 0.1652, 0.6632, 0.0551], ["Ga", 0.333, 0.9993, 0.0554], ["Ga", 0.1677, 0.1664, 0.0543], ["Ga", 0.3346, 0.5001, 0.0538], ["Ga", 0.4997, 0.8325, 0.0557], ["Ga", 0.4988, 0.3317, 0.0564], ["Ga", 0.6661, 0.6665, 0.0556], ["Ga", 0.8341, 0.9995, 0.0553], ["Ga", 0.6681, 0.1695, 0.0547], ["Ga", 0.8336, 0.4991, 0.0555], ["Ga", 0.9997, 0.8329, 0.056], ["Ga", 0.0017, 0.3328, 0.0541], ["N", 0.0, 0.5, 0.069], ["N", 0.1667, 0.8333, 0.069], ["N", 0.0, 0.0, 0.069], ["N", 0.1667, 0.3333, 0.069], ["N", 0.3333, 0.6667, 0.069], ["N", 0.3333, 0.1667, 0.069], ["N", 0.5, 0.5, 0.069], ["N", 0.6667, 0.8333, 0.069], ["N", 0.5, 0.0, 0.069], ["N", 0.6667, 0.3333, 0.069], ["N", 0.8333, 0.6667, 0.069], ["N", 0.8333, 0.1667, 0.069], ["Ga", 0.0, 0.5, 0.1107], ["Ga", 0.1667, 0.8333, 0.1107], ["Ga", 0.0, 0.0, 0.1107], ["Ga", 0.1667, 0.3333, 0.1107], ["Ga", 0.3333, 0.6667, 0.1107], ["Ga", 0.3333, 0.1667, 0.1107], ["Ga", 0.5, 0.5, 0.1107], ["Ga", 0.6667, 0.8333, 0.1107], ["Ga", 0.5, 0.0, 0.1107], ["Ga", 0.6667, 0.3333, 0.1107], ["Ga", 0.8333, 0.6667, 0.1107], ["Ga", 0.8333, 0.1667, 0.1107], ["N", 0.1667, 0.6667, 0.1243], ["N", 0.3333, 1.0, 0.1243], ["N", 0.1667, 0.1667, 0.1243], ["N", 0.3333, 0.5, 0.1243], ["N", 0.5, 0.8333, 0.1243], ["N", 0.5, 0.3333, 0.1243], ["N", 0.6667, 0.6667, 0.1243], ["N", 0.8333, 1.0, 0.1243], ["N", 0.6667, 0.1667, 0.1243], ["N", 0.8333, 0.5, 0.1243], ["N", 0.0, 0.8333, 0.1243], ["N", 1.0, 0.3333, 0.1243], ["Ga", 0.1667, 0.6667, 0.166], ["Ga", 0.3333, 1.0, 0.166], ["Ga", 0.1667, 0.1667, 0.166], ["Ga", 0.3333, 0.5, 0.166], ["Ga", 0.5, 0.8333, 0.166], ["Ga", 0.5, 0.3333, 0.166], ["Ga", 0.6667, 0.6667, 0.166], ["Ga", 0.8333, 1.0, 0.166], ["Ga", 0.6667, 0.1667, 0.166], ["Ga", 0.8333, 0.5, 0.166], ["Ga", 0.0, 0.8333, 0.166], ["Ga", 1.0, 0.3333, 0.166], ["N", 0.0, 0.5, 0.1797], ["N", 0.1667, 0.8333, 0.1797], ["N", 0.0, 0.0, 0.1797], ["N", 0.1667, 0.3333, 0.1797], ["N", 0.3333, 0.6667, 0.1797], ["N", 0.3333, 0.1667, 0.1797], ["N", 0.5, 0.5, 0.1797], ["N", 0.6667, 0.8333, 0.1797], ["N", 0.5, 0.0, 0.1797], ["N", 0.6667, 0.3333, 0.1797], ["N", 0.8333, 0.6667, 0.1797], ["N", 0.8333, 0.1667, 0.1797], ["Ga", 0.0, 0.5, 0.2214], ["Ga", 0.1667, 0.8333, 0.2214], ["Ga", 0.0, 0.0, 0.2214], ["Ga", 0.1667, 0.3333, 0.2214], ["Ga", 0.3333, 0.6667, 0.2214], ["Ga", 0.3333, 0.1667, 0.2214], ["Ga", 0.5, 0.5, 0.2214], ["Ga", 0.6667, 0.8333, 0.2214], ["Ga", 0.5, 0.0, 0.2214], ["Ga", 0.6667, 0.3333, 0.2214], ["Ga", 0.8333, 0.6667, 0.2214], ["Ga", 0.8333, 0.1667, 0.2214], ["N", 0.1667, 0.6667, 0.235], ["N", 0.3333, 1.0, 0.235], ["N", 0.1667, 0.1667, 0.235], ["N", 0.3333, 0.5, 0.235], ["N", 0.5, 0.8333, 0.235], ["N", 0.5, 0.3333, 0.235], ["N", 0.6667, 0.6667, 0.235], ["N", 0.8333, 1.0, 0.235], ["N", 0.6667, 0.1667, 0.235], ["N", 0.8333, 0.5, 0.235], ["N", 0.0, 0.8333, 0.235], ["N", 1.0, 0.3333, 0.235], ["H", 0.3333, 1.0, 0.2567], ["H", 0.1667, 0.1667, 0.2567], ["H", 0.3333, 0.5, 0.2567], ["H", 0.5, 0.8333, 0.2567], ["H", 0.6667, 0.6667, 0.2567], ["H", 0.6667, 0.1667, 0.2567], ["H", 0.8333, 0.5, 0.2567], ["H", 0.0, 0.8333, 0.2567], ["H", 1.0, 0.3333, 0.2567], ["O", 0.0596, 0.7144, 0.871], ["O", 0.9613, 0.3102, 0.7676], ["O", 0.5522, 0.6837, 0.7634], ["O", 0.6171, 0.0851, 0.7174], ["Si", 0.54, 0.3982, 0.7957], ["O", 0.2727, 0.2954, 0.7227], ["Si", 0.8612, 0.4858, 0.7014], ["O", 0.1186, 0.7711, 0.9623], ["O", 0.563, 0.6881, 0.8797], ["O", 0.0377, 0.1513, 0.6909], ["Be", 0.5332, 0.2129, 0.7634], ["O", 0.5205, 0.5004, 0.7234], ["O", 0.5219, 0.7179, 0.8209], ["O", 0.7186, 0.3647, 0.6364], ["Si", 0.3806, 0.3633, 0.8525], ["Si", 0.5865, 0.4907, 0.6937], ["Si", 0.4212, 0.3487, 0.7382], ["O", 0.2995, 0.8234, 0.7915], ["Si", 0.6786, 0.9844, 0.95], ["O", 0.1341, 0.7849, 0.6391], ["O", 0.9054, 0.4187, 0.9622], ["O", 0.2301, 0.3209, 0.9601], ["Be", 0.2858, 0.0682, 0.8473], ["O", 0.1973, 0.9983, 0.8223], ["O", 0.9469, 0.513, 0.9089], ["Si", 0.0298, 0.4583, 0.7506], ["O", 0.418, 0.3741, 0.772], ["Si", 0.5753, 0.6679, 0.7962], ["O", 0.1059, 0.9746, 0.8809], ["O", 0.5039, 0.8647, 0.6798], ["O", 0.5365, 0.9032, 0.7671], ["O", 0.6581, 0.118, 0.8679], ["Si", 0.2471, 0.7685, 0.9405], ["O", 0.8749, 0.8739, 0.6879], ["O", 0.9401, 0.6358, 0.6809], ["O", 0.3277, 0.9309, 0.9313], ["O", 0.9836, 0.1035, 0.8598], ["O", 0.0044, 0.7912, 0.9184], ["O", 0.4567, 0.3448, 0.8251], ["O", 0.962, 0.0235, 0.6396], ["O", 0.1477, 0.2192, 0.9065], ["Si", 0.5075, 0.5495, 0.9004], ["Si", 0.0575, 0.8794, 0.8092], ["O", 0.4911, 0.2487, 0.7325], ["O", 0.4048, 0.0641, 0.8596], ["Si", 0.9377, 0.3906, 0.9297], ["O", 0.6464, 0.8602, 0.7201], ["O", 0.4902, 0.5454, 0.635], ["O", 0.5456, 0.012, 0.9624], ["O", 0.5014, 0.1515, 0.6798], ["Be", 0.5435, 0.7843, 0.8533], ["O", 0.5627, 0.1622, 0.9176], ["Si", 0.8733, 0.9956, 0.8358], ["O", 0.7978, 0.7026, 0.6369], ["O", 0.0789, 0.3356, 0.8175], ["O", 0.6526, 0.8389, 0.9625], ["O", 0.4701, 0.3704, 0.6739], ["Si", 0.452, 0.9575, 0.7879], ["Si", 0.0746, 0.6561, 0.6605], ["O", 0.6297, 0.8146, 0.6361], ["O", 0.4352, 0.067, 0.7695], ["O", 0.1794, 0.6494, 0.6838], ["O", 0.3021, 0.4521, 0.8474], ["Si", 0.5079, 0.0083, 0.8514], ["Si", 0.1675, 0.4672, 0.839], ["Be", 0.6943, 0.5669, 0.9487], ["Si", 0.2588, 0.5932, 0.7057], ["Be", 0.8018, 0.874, 0.7187], ["O", 0.8693, 0.3678, 0.6824], ["O", 0.044, 0.7245, 0.8118], ["Be", 0.6436, 0.6732, 0.6459], ["O", 0.3506, 0.4862, 0.9146], ["O", 0.065, 0.1478, 0.7753], ["O", 0.2087, 0.3979, 0.6355], ["O", 0.6247, 0.3302, 0.7837], ["O", 0.4872, 0.4249, 0.8784], ["Be", 0.8309, 0.7294, 0.6705], ["O", 0.8424, 0.7587, 0.8759], ["O", 0.3218, 0.7157, 0.9621], ["O", 0.6202, 0.4578, 0.9725], ["O", 0.052, 0.8968, 0.7753], ["O", 0.4936, 0.9645, 0.6318], ["Be", 0.7219, 0.7799, 0.8726], ["Si", 0.2077, 0.357, 0.9278], ["Si", 0.9966, 0.8068, 0.8846], ["O", 0.3755, 0.7077, 0.7271], ["O", 0.2062, 0.6058, 0.8216], ["O", 0.8442, 0.6824, 0.9624], ["Si", 0.9911, 0.2221, 0.7927], ["O", 0.663, 0.6425, 0.6786], ["Si", 0.4044, 0.2029, 0.6664], ["O", 0.8618, 0.2284, 0.635], ["O", 0.3595, 0.682, 0.6364], ["O", 0.1224, 0.0336, 0.7296], ["O", 0.0259, 0.9577, 0.9627], ["Si", 0.458, 0.0736, 0.9427], ["O", 0.7276, 0.8941, 0.8519], ["O", 0.6246, 0.5815, 0.9234], ["O", 0.7064, 0.4558, 0.7025], ["O", 0.8639, 0.0931, 0.8103], ["O", 0.9254, 0.8929, 0.822], ["O", 0.2597, 0.2006, 0.8589], ["O", 0.0998, 0.5872, 0.7719], ["Si", 0.1711, 0.1519, 0.7059], ["O", 0.9171, 0.4828, 0.7323], ["Si", 0.8479, 0.3525, 0.6484], ["O", 0.828, 0.254, 0.9123], ["Si", 0.6384, 0.9798, 0.6985], ["O", 0.6622, 0.9894, 0.916], ["Si", 0.0245, 0.0036, 0.7575], ["O", 0.1, 0.489, 0.8682], ["O", 0.8179, 0.1167, 0.9621], ["O", 0.4599, 0.8527, 0.8611], ["Si", 0.5202, 0.7892, 0.745], ["Si", 0.3432, 0.5262, 0.6489], ["O", 0.2062, 0.6819, 0.9115], ["O", 0.5387, 0.0195, 0.8168], ["O", 0.3848, 0.181, 0.633], ["O", 0.6396, 0.5694, 0.7997], ["Be", 0.5328, 0.1586, 0.7108], ["Si", 0.1156, 0.1248, 0.8784], ["O", 0.143, 0.473, 0.726], ["Si", 0.6787, 0.1334, 0.9015], ["O", 0.7767, 0.0368, 0.6788], ["Si", 0.9943, 0.8095, 0.951], ["O", 0.3368, 0.5405, 0.6829], ["O", 0.4164, 0.1588, 0.964], ["Si", 0.9173, 0.0262, 0.6719], ["O", 0.9977, 0.511, 0.6386], ["O", 0.2499, 0.1219, 0.6806], ["Si", 0.1589, 0.6866, 0.7999], ["O", 0.0881, 0.3995, 0.9296], ["Si", 0.081, 0.5994, 0.8884], ["Si", 0.5006, 0.8404, 0.6464], ["O", 0.8663, 0.9261, 0.7464]]}, "definitions": "The barrier for holes is the channel's valence edge less the insulator's, and that for electrons is the insulator's conduction edge less the channel's. By our own rule, the glass's valence edge passes over one filled level for every 20 anions, which in oxides usually puts it 0.2 to 0.7 eV under the highest, and with nitrogen can put it further. Its conduction edge passes over up to as many empty levels that are spread over fewer than ten atoms.", "run_times": ["r²SCAN and HSE06 on the channel's crystal (4 atoms): 11 s on 16 vCPUs (Intel Xeon).", "melt, quench and vibrations of the glass with PET-MAD, 6 runs (126 atoms): 2,245 to 2,468 s each on 4 vCPUs (AMD EPYC).", "r²SCAN relaxation of the glass in the DFT code, 6 runs (126 atoms): 110 to 371 s each on 16 vCPUs (AMD EPYC).", "levels of the glass in the DFT code, once with HSE06 and twice with dielectric-dependent PBE0, 6 runs (126 atoms): 200 to 376 s each on 16 vCPUs (AMD EPYC, Intel Xeon).", "melt and quench of the insulator on the channel with PET-MAD, 10 runs (303 atoms): 784 to 2,208 s each on 16 vCPUs (AMD EPYC, Intel Xeon).", "r²SCAN relaxation of the stack in the DFT code, 10 runs (393 atoms): 309 to 665 s each on 16 vCPUs (AMD EPYC, Intel Xeon)."]}